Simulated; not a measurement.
{"series": "A free film of a compound in the phase antipolar orthorhombic (Pbca) with (100) faces, 6 layers of cations thick, at its crystal's own lattice, with 2 × (HF taken up) on each face of the cell", "what_changes": "the compound", "about": "These values are gathered from the members' own records, and the series may have further members that aren't given here. A pair of members is compared in the methods that have both. The methods disagree on it if two put it in opposite orders, each by more than any stated margin, and it's otherwise too close to tell if one is within that margin. Signs are counted likewise. A percentage is null where the mean size is within the margin. Agreement between methods doesn't show that they're right.", "quantities": [{"quantity": "the mean surface energy of its two faces, against free HF at 0 K, in J/m²", "methods_and_checks": ["Single points, in VASP unless another code is named, on r²SCAN+rVV10 structures that the learned potential PET-MAD searched, at 0 K with static nuclei. One-shot HSE06 is HSE06's energy and levels on r²SCAN+rVV10's orbitals, without self-consistency. It hasn't been checked against measurements. A search with twice the effort, from another seed, found a lower form, by over 0.02 J/m², in 3 of 34 films with an ending or moved ions that keep their phase. The largest gain was 0.09 J/m², or 8% of their mean surface energy. The records give the forms so found, but a film with no such start may have missed as much."], "members": [{"member": "HfO2", "note": "It lies on another cut of the crystal than the one that breaks the fewest bonds, on which it ended higher or left its phase. Like films may lie on either cut, and a difference between them can be mainly due to that. The bare film that its change counts from lies on another cut of the crystal, so that change includes rearranging the film from one cut to the other. The bare film that its change counts from is only metastable, 0.37 J/m² over one that has left the phase, in r²SCAN+rVV10.", "r²SCAN+rVV10": -0.9, "r²SCAN": -1.01, "PBEsol": -0.856, "LDA": -1.097, "one-shot HSE06": -0.876, "HSE06": -0.881}, {"member": "ZrO2", "note": "It lies on another cut of the crystal than the one that breaks the fewest bonds, on which it ended higher or left its phase. Like films may lie on either cut, and a difference between them can be mainly due to that. The bare film that its change counts from lies on another cut of the crystal, so that change includes rearranging the film from one cut to the other. The bare film that its change counts from is only metastable, 0.33 J/m² over one that has left the phase, in r²SCAN+rVV10.", "r²SCAN+rVV10": -0.893, "r²SCAN": -0.991, "PBEsol": -0.839, "LDA": -1.072, "one-shot HSE06": -0.866, "HSE06": -0.871}, {"member": "Hf0.5Zr0.5O2", "note": "It lies on another cut of the crystal than the one that breaks the fewest bonds, on which it ended higher or left its phase. Like films may lie on either cut, and a difference between them can be mainly due to that. The bare film that its change counts from lies on another cut of the crystal, so that change includes rearranging the film from one cut to the other. The bare film that its change counts from is only metastable, 0.36 J/m² over one that has left the phase, in r²SCAN+rVV10.", "r²SCAN+rVV10": -0.898, "r²SCAN": -1.002, "PBEsol": -0.849, "LDA": -1.085, "one-shot HSE06": -0.872, "HSE06": -0.877}], "agreement": {"margin": 0.02, "all methods": {"on_each_member's_sign": {"agree": 3, "disagree": 0}, "on_each_pair's_order": {"agree": 0, "disagree": 0, "too_close_to_tell": 3}}, "r²SCAN against r²SCAN+rVV10": {"on_each_member's_sign": {"agree": 3, "disagree": 0}, "on_each_pair's_order": {"agree": 0, "disagree": 0, "too_close_to_tell": 3}, "mean_difference": -0.104, "mean_absolute_difference_as_percent_of_the_mean_size": 11.6, "mean_absolute_difference_in_changes_between_members_as_percent_of_their_mean_size": null}, "PBEsol against r²SCAN+rVV10": {"on_each_member's_sign": {"agree": 3, "disagree": 0}, "on_each_pair's_order": {"agree": 0, "disagree": 0, "too_close_to_tell": 3}, "mean_difference": 0.049, "mean_absolute_difference_as_percent_of_the_mean_size": 5.5, "mean_absolute_difference_in_changes_between_members_as_percent_of_their_mean_size": null}, "LDA against r²SCAN+rVV10": {"on_each_member's_sign": {"agree": 3, "disagree": 0}, "on_each_pair's_order": {"agree": 0, "disagree": 0, "too_close_to_tell": 3}, "mean_difference": -0.188, "mean_absolute_difference_as_percent_of_the_mean_size": 20.9, "mean_absolute_difference_in_changes_between_members_as_percent_of_their_mean_size": null}, "one-shot HSE06 against r²SCAN+rVV10": {"on_each_member's_sign": {"agree": 3, "disagree": 0}, "on_each_pair's_order": {"agree": 0, "disagree": 0, "too_close_to_tell": 3}, "mean_difference": 0.0257, "mean_absolute_difference_as_percent_of_the_mean_size": 2.9, "mean_absolute_difference_in_changes_between_members_as_percent_of_their_mean_size": null}, "HSE06 against r²SCAN+rVV10": {"on_each_member's_sign": {"agree": 3, "disagree": 0}, "on_each_pair's_order": {"agree": 0, "disagree": 0, "too_close_to_tell": 3}, "mean_difference": 0.0207, "mean_absolute_difference_as_percent_of_the_mean_size": 2.3, "mean_absolute_difference_in_changes_between_members_as_percent_of_their_mean_size": null}}}, {"quantity": "the film's energy over the compound's usual crystal, against free HF at 0 K, in meV per cation", "methods_and_checks": ["Single points, in VASP unless another code is named, on r²SCAN+rVV10 structures that the learned potential PET-MAD searched, at 0 K with static nuclei. One-shot HSE06 is HSE06's energy and levels on r²SCAN+rVV10's orbitals, without self-consistency. It hasn't been checked against measurements. A search with twice the effort, from another seed, found a lower form, by over 0.02 J/m², in 3 of 34 films with an ending or moved ions that keep their phase. The largest gain was 0.09 J/m², or 8% of their mean surface energy. The records give the forms so found, but a film with no such start may have missed as much."], "members": [{"member": "HfO2", "note": "It lies on another cut of the crystal than the one that breaks the fewest bonds, on which it ended higher or left its phase. Like films may lie on either cut, and a difference between them can be mainly due to that. The bare film that its change counts from lies on another cut of the crystal, so that change includes rearranging the film from one cut to the other. The bare film that its change counts from is only metastable, 0.37 J/m² over one that has left the phase, in r²SCAN+rVV10.", "r²SCAN+rVV10": -222.2, "r²SCAN": -232.2, "PBEsol": -191.9, "LDA": -271.1, "one-shot HSE06": -182.7, "HSE06": -183.1}, {"member": "ZrO2", "note": "It lies on another cut of the crystal than the one that breaks the fewest bonds, on which it ended higher or left its phase. Like films may lie on either cut, and a difference between them can be mainly due to that. The bare film that its change counts from lies on another cut of the crystal, so that change includes rearranging the film from one cut to the other. The bare film that its change counts from is only metastable, 0.33 J/m² over one that has left the phase, in r²SCAN+rVV10.", "r²SCAN+rVV10": -227.6, "r²SCAN": -236.2, "PBEsol": -192.6, "LDA": -271.9, "one-shot HSE06": -186.7, "HSE06": -187.4}, {"member": "Hf0.5Zr0.5O2", "note": "It lies on another cut of the crystal than the one that breaks the fewest bonds, on which it ended higher or left its phase. Like films may lie on either cut, and a difference between them can be mainly due to that. The bare film that its change counts from lies on another cut of the crystal, so that change includes rearranging the film from one cut to the other. The bare film that its change counts from is only metastable, 0.36 J/m² over one that has left the phase, in r²SCAN+rVV10.", "r²SCAN+rVV10": -226.2, "r²SCAN": -235.6, "PBEsol": -193.3, "LDA": -272.4, "one-shot HSE06": -185.9, "HSE06": -186.6}], "agreement": {"margin": 3.0, "all methods": {"on_each_member's_sign": {"agree": 3, "disagree": 0}, "on_each_pair's_order": {"agree": 0, "disagree": 0, "too_close_to_tell": 3}}, "r²SCAN against r²SCAN+rVV10": {"on_each_member's_sign": {"agree": 3, "disagree": 0}, "on_each_pair's_order": {"agree": 2, "disagree": 0, "too_close_to_tell": 1}, "mean_difference": -9.33, "mean_absolute_difference_as_percent_of_the_mean_size": 4.1, "mean_absolute_difference_in_changes_between_members_as_percent_of_their_mean_size": 25.9}, "PBEsol against r²SCAN+rVV10": {"on_each_member's_sign": {"agree": 3, "disagree": 0}, "on_each_pair's_order": {"agree": 0, "disagree": 0, "too_close_to_tell": 3}, "mean_difference": 32.7, "mean_absolute_difference_as_percent_of_the_mean_size": 14.5, "mean_absolute_difference_in_changes_between_members_as_percent_of_their_mean_size": 87.0}, "LDA against r²SCAN+rVV10": {"on_each_member's_sign": {"agree": 3, "disagree": 0}, "on_each_pair's_order": {"agree": 0, "disagree": 0, "too_close_to_tell": 3}, "mean_difference": -46.5, "mean_absolute_difference_as_percent_of_the_mean_size": 20.6, "mean_absolute_difference_in_changes_between_members_as_percent_of_their_mean_size": 85.2}, "one-shot HSE06 against r²SCAN+rVV10": {"on_each_member's_sign": {"agree": 3, "disagree": 0}, "on_each_pair's_order": {"agree": 2, "disagree": 0, "too_close_to_tell": 1}, "mean_difference": 40.2, "mean_absolute_difference_as_percent_of_the_mean_size": 17.9, "mean_absolute_difference_in_changes_between_members_as_percent_of_their_mean_size": 25.9}, "HSE06 against r²SCAN+rVV10": {"on_each_member's_sign": {"agree": 3, "disagree": 0}, "on_each_pair's_order": {"agree": 2, "disagree": 0, "too_close_to_tell": 1}, "mean_difference": 39.6, "mean_absolute_difference_as_percent_of_the_mean_size": 17.6, "mean_absolute_difference_in_changes_between_members_as_percent_of_their_mean_size": 20.4}}}, {"quantity": "the film's gap, in eV", "methods_and_checks": ["Single points, in VASP unless another code is named, on r²SCAN+rVV10 structures that the learned potential PET-MAD searched, at 0 K with static nuclei. One-shot HSE06 is HSE06's energy and levels on r²SCAN+rVV10's orbitals, without self-consistency. The crystals' ionisation energies in HSE06, one-shot or self-consistent, against 9 from photoemission on oxides and GaN: 7% off on average (our mark is 10%), and 3 are too large in size; the changes between them are 71% off (mark 50%), and 24 of 27 go the right way. This missed our marks. A search with twice the effort, from another seed, found a lower form, by over 0.02 J/m², in 3 of 34 films with an ending or moved ions that keep their phase. The largest gain was 0.09 J/m², or 8% of their mean surface energy. The records give the forms so found, but a film with no such start may have missed as much. With hydrogen on the faces, the levels depend on which of several nearly tied arrangements is lowest. In 33 of our first 94 watered films with several forms, those within 0.1 eV of each other differed by over 0.5 eV in the vacuum's step, and by up to 1.9 eV, or 30% of an ionisation energy. One-shot gaps are wider than self-consistent ones by 10% in TiO2, 32% in CeO2, and within 5% of them in our other compounds that had both."], "members": [{"member": "HfO2", "note": "It lies on another cut of the crystal than the one that breaks the fewest bonds, on which it ended higher or left its phase. Like films may lie on either cut, and a difference between them can be mainly due to that. The bare film that its change counts from lies on another cut of the crystal, so that change includes rearranging the film from one cut to the other. The bare film that its change counts from is only metastable, 0.37 J/m² over one that has left the phase, in r²SCAN+rVV10.", "r²SCAN+rVV10": 4.95, "one-shot HSE06": 6.23, "HSE06": 6.13}, {"member": "ZrO2", "note": "It lies on another cut of the crystal than the one that breaks the fewest bonds, on which it ended higher or left its phase. Like films may lie on either cut, and a difference between them can be mainly due to that. The bare film that its change counts from lies on another cut of the crystal, so that change includes rearranging the film from one cut to the other. The bare film that its change counts from is only metastable, 0.33 J/m² over one that has left the phase, in r²SCAN+rVV10.", "r²SCAN+rVV10": 4.36, "one-shot HSE06": 5.6, "HSE06": 5.5}, {"member": "Hf0.5Zr0.5O2", "note": "It lies on another cut of the crystal than the one that breaks the fewest bonds, on which it ended higher or left its phase. Like films may lie on either cut, and a difference between them can be mainly due to that. The bare film that its change counts from lies on another cut of the crystal, so that change includes rearranging the film from one cut to the other. The bare film that its change counts from is only metastable, 0.36 J/m² over one that has left the phase, in r²SCAN+rVV10.", "r²SCAN+rVV10": 4.51, "one-shot HSE06": 5.76, "HSE06": 5.66}], "agreement": {"margin": 0.05, "all methods": {"on_each_member's_sign": {"agree": 3, "disagree": 0}, "on_each_pair's_order": {"agree": 3, "disagree": 0}}, "one-shot HSE06 against r²SCAN+rVV10": {"on_each_member's_sign": {"agree": 3, "disagree": 0}, "on_each_pair's_order": {"agree": 3, "disagree": 0}, "mean_difference": 1.26, "mean_absolute_difference_as_percent_of_the_mean_size": 27.3, "mean_absolute_difference_in_changes_between_members_as_percent_of_their_mean_size": 6.8}, "HSE06 against r²SCAN+rVV10": {"on_each_member's_sign": {"agree": 3, "disagree": 0}, "on_each_pair's_order": {"agree": 3, "disagree": 0}, "mean_difference": 1.16, "mean_absolute_difference_as_percent_of_the_mean_size": 25.1, "mean_absolute_difference_in_changes_between_members_as_percent_of_their_mean_size": 6.8}}}, {"quantity": "the crystal's ionisation energy through the film's faces, as their mean, in eV", "methods_and_checks": ["Single points, in VASP unless another code is named, on r²SCAN+rVV10 structures that the learned potential PET-MAD searched, at 0 K with static nuclei. One-shot HSE06 is HSE06's energy and levels on r²SCAN+rVV10's orbitals, without self-consistency. The crystals' ionisation energies in HSE06, one-shot or self-consistent, against 9 from photoemission on oxides and GaN: 7% off on average (our mark is 10%), and 3 are too large in size; the changes between them are 71% off (mark 50%), and 24 of 27 go the right way. This missed our marks. A search with twice the effort, from another seed, found a lower form, by over 0.02 J/m², in 3 of 34 films with an ending or moved ions that keep their phase. The largest gain was 0.09 J/m², or 8% of their mean surface energy. The records give the forms so found, but a film with no such start may have missed as much. With hydrogen on the faces, the levels depend on which of several nearly tied arrangements is lowest. In 33 of our first 94 watered films with several forms, those within 0.1 eV of each other differed by over 0.5 eV in the vacuum's step, and by up to 1.9 eV, or 30% of an ionisation energy. One-shot gaps are wider than self-consistent ones by 10% in TiO2, 32% in CeO2, and within 5% of them in our other compounds that had both."], "members": [{"member": "HfO2", "note": "It lies on another cut of the crystal than the one that breaks the fewest bonds, on which it ended higher or left its phase. Like films may lie on either cut, and a difference between them can be mainly due to that. The bare film that its change counts from lies on another cut of the crystal, so that change includes rearranging the film from one cut to the other. The bare film that its change counts from is only metastable, 0.37 J/m² over one that has left the phase, in r²SCAN+rVV10.", "r²SCAN+rVV10": 6.91, "one-shot HSE06": 7.67, "HSE06": 7.67}, {"member": "ZrO2", "note": "It lies on another cut of the crystal than the one that breaks the fewest bonds, on which it ended higher or left its phase. Like films may lie on either cut, and a difference between them can be mainly due to that. The bare film that its change counts from lies on another cut of the crystal, so that change includes rearranging the film from one cut to the other. The bare film that its change counts from is only metastable, 0.33 J/m² over one that has left the phase, in r²SCAN+rVV10.", "r²SCAN+rVV10": 7.08, "one-shot HSE06": 7.83, "HSE06": 7.84}, {"member": "Hf0.5Zr0.5O2", "note": "It lies on another cut of the crystal than the one that breaks the fewest bonds, on which it ended higher or left its phase. Like films may lie on either cut, and a difference between them can be mainly due to that. The bare film that its change counts from lies on another cut of the crystal, so that change includes rearranging the film from one cut to the other. The bare film that its change counts from is only metastable, 0.36 J/m² over one that has left the phase, in r²SCAN+rVV10.", "r²SCAN+rVV10": 6.99, "one-shot HSE06": 7.75, "HSE06": 7.75}], "agreement": {"margin": 0.05, "all methods": {"on_each_member's_sign": {"agree": 3, "disagree": 0}, "on_each_pair's_order": {"agree": 3, "disagree": 0}}, "one-shot HSE06 against r²SCAN+rVV10": {"on_each_member's_sign": {"agree": 3, "disagree": 0}, "on_each_pair's_order": {"agree": 3, "disagree": 0}, "mean_difference": 0.757, "mean_absolute_difference_as_percent_of_the_mean_size": 10.8, "mean_absolute_difference_in_changes_between_members_as_percent_of_their_mean_size": 5.9}, "HSE06 against r²SCAN+rVV10": {"on_each_member's_sign": {"agree": 3, "disagree": 0}, "on_each_pair's_order": {"agree": 3, "disagree": 0}, "mean_difference": 0.76, "mean_absolute_difference_as_percent_of_the_mean_size": 10.9, "mean_absolute_difference_in_changes_between_members_as_percent_of_their_mean_size": 0.0}}}, {"quantity": "the energy of the change from the bare film, against free HF at 0 K, in eV for each (HF taken up)", "methods_and_checks": ["Single points, in VASP unless another code is named, on r²SCAN+rVV10 structures that the learned potential PET-MAD searched, at 0 K with static nuclei. One-shot HSE06 is HSE06's energy and levels on r²SCAN+rVV10's orbitals, without self-consistency. It hasn't been checked against measurements. A search with twice the effort, from another seed, found a lower form, by over 0.02 J/m², in 3 of 34 films with an ending or moved ions that keep their phase. The largest gain was 0.09 J/m², or 8% of their mean surface energy. The records give the forms so found, but a film with no such start may have missed as much."], "members": [{"member": "HfO2", "note": "It lies on another cut of the crystal than the one that breaks the fewest bonds, on which it ended higher or left its phase. Like films may lie on either cut, and a difference between them can be mainly due to that. The bare film that its change counts from lies on another cut of the crystal, so that change includes rearranging the film from one cut to the other. The bare film that its change counts from is only metastable, 0.37 J/m² over one that has left the phase, in r²SCAN+rVV10.", "r²SCAN+rVV10": -2.684, "r²SCAN": -2.562, "PBEsol": -2.301, "LDA": -2.679, "one-shot HSE06": -2.325, "HSE06": -2.324}, {"member": "ZrO2", "note": "It lies on another cut of the crystal than the one that breaks the fewest bonds, on which it ended higher or left its phase. Like films may lie on either cut, and a difference between them can be mainly due to that. The bare film that its change counts from lies on another cut of the crystal, so that change includes rearranging the film from one cut to the other. The bare film that its change counts from is only metastable, 0.33 J/m² over one that has left the phase, in r²SCAN+rVV10.", "r²SCAN+rVV10": -2.515, "r²SCAN": -2.396, "PBEsol": -2.142, "LDA": -2.523, "one-shot HSE06": -2.189, "HSE06": -2.19}, {"member": "Hf0.5Zr0.5O2", "note": "It lies on another cut of the crystal than the one that breaks the fewest bonds, on which it ended higher or left its phase. Like films may lie on either cut, and a difference between them can be mainly due to that. The bare film that its change counts from lies on another cut of the crystal, so that change includes rearranging the film from one cut to the other. The bare film that its change counts from is only metastable, 0.36 J/m² over one that has left the phase, in r²SCAN+rVV10.", "r²SCAN+rVV10": -2.593, "r²SCAN": -2.473, "PBEsol": -2.217, "LDA": -2.596, "one-shot HSE06": -2.252, "HSE06": -2.252}], "agreement": {"margin": 0.03, "all methods": {"on_each_member's_sign": {"agree": 3, "disagree": 0}, "on_each_pair's_order": {"agree": 3, "disagree": 0}}, "r²SCAN against r²SCAN+rVV10": {"on_each_member's_sign": {"agree": 3, "disagree": 0}, "on_each_pair's_order": {"agree": 3, "disagree": 0}, "mean_difference": 0.12, "mean_absolute_difference_as_percent_of_the_mean_size": 4.6, "mean_absolute_difference_in_changes_between_members_as_percent_of_their_mean_size": 1.8}, "PBEsol against r²SCAN+rVV10": {"on_each_member's_sign": {"agree": 3, "disagree": 0}, "on_each_pair's_order": {"agree": 3, "disagree": 0}, "mean_difference": 0.377, "mean_absolute_difference_as_percent_of_the_mean_size": 14.5, "mean_absolute_difference_in_changes_between_members_as_percent_of_their_mean_size": 5.9}, "LDA against r²SCAN+rVV10": {"on_each_member's_sign": {"agree": 3, "disagree": 0}, "on_each_pair's_order": {"agree": 3, "disagree": 0}, "mean_difference": -0.002, "mean_absolute_difference_as_percent_of_the_mean_size": 0.2, "mean_absolute_difference_in_changes_between_members_as_percent_of_their_mean_size": 7.7}, "one-shot HSE06 against r²SCAN+rVV10": {"on_each_member's_sign": {"agree": 3, "disagree": 0}, "on_each_pair's_order": {"agree": 3, "disagree": 0}, "mean_difference": 0.342, "mean_absolute_difference_as_percent_of_the_mean_size": 13.2, "mean_absolute_difference_in_changes_between_members_as_percent_of_their_mean_size": 19.5}, "HSE06 against r²SCAN+rVV10": {"on_each_member's_sign": {"agree": 3, "disagree": 0}, "on_each_pair's_order": {"agree": 3, "disagree": 0}, "mean_difference": 0.342, "mean_absolute_difference_as_percent_of_the_mean_size": 13.2, "mean_absolute_difference_in_changes_between_members_as_percent_of_their_mean_size": 20.7}}}, {"quantity": "the mean surface stress, in N/m", "methods_and_checks": ["Single points, in VASP unless another code is named, on r²SCAN+rVV10 structures that the learned potential PET-MAD searched, at 0 K with static nuclei. One-shot HSE06 is HSE06's energy and levels on r²SCAN+rVV10's orbitals, without self-consistency. It hasn't been checked against measurements. A search with twice the effort, from another seed, found a lower form, by over 0.02 J/m², in 3 of 34 films with an ending or moved ions that keep their phase. The largest gain was 0.09 J/m², or 8% of their mean surface energy. The records give the forms so found, but a film with no such start may have missed as much."], "members": [{"member": "HfO2", "note": "It lies on another cut of the crystal than the one that breaks the fewest bonds, on which it ended higher or left its phase. Like films may lie on either cut, and a difference between them can be mainly due to that. The bare film that its change counts from lies on another cut of the crystal, so that change includes rearranging the film from one cut to the other. The bare film that its change counts from is only metastable, 0.37 J/m² over one that has left the phase, in r²SCAN+rVV10.", "r²SCAN+rVV10": -0.38}, {"member": "ZrO2", "note": "It lies on another cut of the crystal than the one that breaks the fewest bonds, on which it ended higher or left its phase. Like films may lie on either cut, and a difference between them can be mainly due to that. The bare film that its change counts from lies on another cut of the crystal, so that change includes rearranging the film from one cut to the other. The bare film that its change counts from is only metastable, 0.33 J/m² over one that has left the phase, in r²SCAN+rVV10.", "r²SCAN+rVV10": -0.18}, {"member": "Hf0.5Zr0.5O2", "note": "It lies on another cut of the crystal than the one that breaks the fewest bonds, on which it ended higher or left its phase. Like films may lie on either cut, and a difference between them can be mainly due to that. The bare film that its change counts from lies on another cut of the crystal, so that change includes rearranging the film from one cut to the other. The bare film that its change counts from is only metastable, 0.36 J/m² over one that has left the phase, in r²SCAN+rVV10.", "r²SCAN+rVV10": -0.27}]}]}